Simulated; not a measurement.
{"formula": "Ga3AlSb4", "space_group": "P-43m", "property": "vacancy", "of": {"defect": "Sb vacancy", "charge": 0}, "method": {"name": "r²SCAN+rVV10 supercell, relaxed in a fixed cell", "program": "dft", "known_error": "In 25 pure metals the vacancy's energy was 0.3 eV from the measured one on average and up to 1.1 eV off, and five vacancies other than O's in compounds with a gap were 0.2 to 1.1 eV too low; no alloy or metallic compound was checked, and of magnetic compounds only two oxides, whose O vacancies were 0.3 and 0.9 eV too high."}, "notes": ["It is in a supercell of 64 atoms that repeats every 12.2 Å.", "In the compound the chemical potential of Sb is at most its element's, and wherever it is lower, the vacancy costs less by as much.", "Only the neutral defect was calculated, though in a crystal with a gap a charged one may cost less.", "The values leave out spin–orbit coupling.", "The remaining notes are on the crystal's structure and ground state.", "Without spin–orbit coupling, a narrow gap in r²SCAN+rVV10 of a compound of Sb, Te, Hg or Tl can be too wide as well as too narrow.", "With spin–orbit coupling a gap in r²SCAN+rVV10 is usually too narrow, so it needn't be nearer the real one than the gap without."], "values": {"formation_energy_with_its_atom_put_in_its_element_eV": 3.43, "the_same_with_no_atom_moved_eV": 3.98, "element_as": "rhombohedral Sb (space group R-3m)", "change_of_net_moment_muB": null}, "structure": {"cell": {"a": 6.119}, "sites": [["Ga", "3c", 0, 0.5, 0.5], ["Al", "1a", 0, 0, 0], ["Sb", "4e", 0.2507, 0.2507, 0.2507]], "relaxed_in": "r²SCAN+rVV10", "starting_structure": "an ordered model of a disordered alloy, made by putting other elements into a structure from the Materials Project or the Crystallography Open Database and relaxing it with the learned potential PET-OMat"}, "ground_state": {"method": "r²SCAN+rVV10", "program": "dft", "energy_above_hull_meV_per_atom": 2, "magnetic_order": "none"}, "notes_on_the_results": {"notes": ["Relaxing moves the nearest atoms: 3 Ga by between 0.46 Å inwards and 0.43 Å outwards; 1 Al by 0.83 Å inwards. The distances that shorten by 0.4 Å or more, to under 3.6 Å, are 2 Al–Ga from 4.33 to 3.05 Å.", "It has no moment in this cell, where both spins share an odd number of electrons equally, though a lone vacancy would have at least one unpaired. The crystal's gap in r²SCAN+rVV10 is 0.72 eV, and the vacancy leaves 1.0 empty states in it, about 0.2 eV above the valence band (from 0.0 to 0.4 eV in this cell). Its filled levels lie in the valence band or near it, so any electrons that it frees lie that low, which doesn't rule out a deep donor.", "A learned potential (PET-OMat) gave DFT its first guess. It also pushed the atoms around this vacancy to look for other minima, and the lowest that it reached in that way led DFT to the form that counts. Such a search can miss a still lower one. Also relaxed: the same site from its first guess, 0.13 eV higher (its largest move is Al's 0.73 Å)."]}, "run_times": {"this_property": ["The learned potential PET-OMat, relaxations of a supercell with a vacancy (63 atoms, 1 defect position): 42 s on 16 vCPUs (Intel Xeon).", "r²SCAN+rVV10 relaxation in a fixed cell, 6 runs (2×2×2 k-mesh): from 42 s (63 atoms, spin-polarised, 2 steps) to 56 s (63 atoms, 6 steps) on 16 vCPUs (AMD EPYC), summing to 4.9 min.", "r²SCAN+rVV10 single point, 9 runs (63 atoms): from 23 s (2×2×2 k-mesh) to 87 s (3×3×3 k-mesh, spin-polarised) on 16 vCPUs (AMD EPYC), summing to 7.9 min.", "r²SCAN+rVV10 single point, 2 runs (8 atoms): 6 s (4×4×4 k-mesh) and 10 s (6×6×6 k-mesh) on 4 vCPUs (AMD EPYC).", "Together these used 3.6 vCPU-hours.", "Its runs, timed or not, include those on the perfect crystal, but not any shared ones behind its element's energy."]}}